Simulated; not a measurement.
{"formula": "FeNiPdPt", "space_group": "I-4m2", "property": "magnetic ground state among collinear orders", "method": {"name": "r²SCAN", "program": "dft", "known_error": "On metals of V to Ni other than oxides and halides in our tests, it told rightly whether a magnet has a net moment or is an antiferromagnet in 82 of 96, made strong magnets' net moments 14% too large on average, and gave moments to 13 of 22 that have no magnetic order. Its competing phases and elements may have used any of our builds. Put on one zero, their energies agreed within 0.13 meV per atom in nine of ten, but about one magnetic run in fifty ended in another state."}, "notes": ["The moments are spins alone, and a site's is that within a sphere whose radius is about 0.4 of its atom's shortest bond.", "The values with spin–orbit coupling rest on a further run, with no atom moved and the spins started along c. All the others leave it out.", "Moments that are too large can reverse the polarisation's sign, as they do in iron.", "r²SCAN puts the magnetic metals Cr, Fe and Co too low in energy beside many of their compounds, so one that has been made can seem unstable, most of all where that element is among its competing phases.", "In our tests r²SCAN made most magnetic metals' net moments too large, a few by over half. A weak moment can be several times too large, and even a large one may not be real."], "caution": "Some of these results are doubtful; see the notes after them.", "structure": {"cell": {"a": 3.858, "c": 7.201}, "sites": [["Fe", "2a", 0, 0, 0], ["Ni", "2b", 0, 0, 0.5], ["Pd", "2c", 0, 0.5, 0.25], ["Pt", "2d", 0, 0.5, 0.75]], "relaxed_in": "r²SCAN", "starting_structure": "a calculated one from the Alexandria database"}, "values": {"magnetic_order": "ferromagnetic", "kind_of_order_is_decided_in_this_method": true, "net_moment_μB_per_formula_unit": 4.89, "magnetisation_T": 1.06, "site_moments_μB": {"Fe": 3.41, "Ni": 0.89, "Pd": 0.37, "Pt": 0.44}, "spin_polarisation_at_fermi_level_percent": -73, "with_spin_orbit": {"sizes_of_spin_moments_μB": {"Fe": 3.4, "Ni": 0.87, "Pd": 0.36, "Pt": 0.43}, "net_spin_moment_μB_per_formula_unit": 4.85}, "without_it_on_the_same_k_points": {"sizes_of_spin_moments_μB": {"Fe": 3.41, "Ni": 0.89, "Pd": 0.37, "Pt": 0.44}, "net_spin_moment_μB_per_formula_unit": 4.89}, "list_of_orders": [{"order": "parallel spins", "energy_meV_per_magnetic_atom": 0}, {"order": "spins opposed in none of the Fe–Fe pairs at 3.86 Å, half at 4.52 Å and all at 7.20 Å", "energy_meV_per_magnetic_atom": 18.6}, {"order": "spins opposed in none of the Fe–Fe pairs at 3.86 Å, all at 4.52 Å and none at 7.20 Å", "energy_meV_per_magnetic_atom": 31}, {"order": "spins opposed in half of the Fe–Fe pairs at 3.86 Å, 3/4 at 4.52 Å and none at 7.20 Å", "energy_meV_per_magnetic_atom": 93}, {"order": "spins opposed in all of the Fe–Fe pairs at 3.86 Å, half at 4.52 Å and none at 7.20 Å", "energy_meV_per_magnetic_atom": 96}]}, "ground_state": {"method": "r²SCAN", "program": "dft", "energy_above_hull_meV_per_atom": 37}, "notes_on_the_results": {"notes": ["By their coarse meshes of k-points, the list's energies can be several meV off.", "The polarisation is averaged over about 0.1 eV, and is negative since it favours the minority spin.", "This is the lowest state found from nine collinear starts. The list's distances and energies, per Fe or Ni atom, are from rougher runs with fewer k-points, on the structure relaxed from parallel spins. With the two compared states relaxed and with the full k-points, the best other state of short period (spins opposed in none of the pairs at 3.86 Å, all at 4.52 Å and none at 7.20 Å) lies 27 meV per Fe or Ni atom higher. An order that turns over less often, as with two layers up and two down, or unevenly, as with one spin in four, lies closer to parallel spins, at +17.0 meV per Fe or Ni atom with the full k-points, but isn't counted as the best other state. The list leaves out further states, from +100 up."]}}